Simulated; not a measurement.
{"formula": "Na2UTeO7", "space_group": "Ama2", "property": "surface energy and band edges", "of": {"face": "(1 0 0)", "terminations": ["O, with O at 0.21 Å and NaTe at 0.34 Å beneath it as cut", "NaUO3, with O at 1.54 Å beneath it as cut"]}, "method": {"name": "r²SCAN on a slab", "program": "dft"}, "notes": ["The cut breaks 10.2 Na–O (2.34 to 2.62 Å), 5.1 U–O (2.23 to 2.35 Å) and 2.6 Te–O (1.96 Å) bonds per nm², for the two new faces together.", "The slab's two sides differ, so its energy and stress are their means, and any pair of numbers is in the order of the terminations.", "The slab is bare and stoichiometric. A learned potential (PET-OMat) chose its cut.", "The values leave out spin–orbit coupling.", "The remaining notes are on the crystal's structure and ground state.", "Where empty 5f levels set the gap, that in r²SCAN can be far narrower than a hybrid functional's, and we haven't tested it against measurement.", "With spin–orbit coupling a gap in r²SCAN is usually too narrow, so it needn't be nearer the real one than the gap without."], "caution": "Some of these results are doubtful; see the notes after them.", "values": {"mean_surface_energy_J_per_m2": null, "ionisation_energy_eV": null, "electron_affinity_eV": null}, "structure": {"cell": {"a": 7.534, "b": 10.406, "c": 7.531}, "sites": [["Na", "4a", 0, 0, 0], ["Na", "4b", 0.25, 0.2305, 0.2621], ["U", "4b", 0.25, 0.2373, 0.75], ["Te", "4a", 0, 0, 0.5188], ["O", "4b", 0.25, 0.0532, 0.5262], ["O", "4b", 0.25, 0.1474, 0.964], ["O", "4b", 0.25, 0.3279, 0.5401], ["O", "8c", 0.0175, 0.371, 0.1955], ["O", "8c", 0.0457, 0.3786, 0.8363]], "relaxed_in": "r²SCAN", "starting_structure": "a calculated one from the Materials Project", "slab": {"atoms": 66, "thickness_A": 22.6, "surface_cell": {"a": 6.42, "b": 6.42, "gamma": 108.2}}}, "ground_state": {"method": "r²SCAN", "program": "dft", "energy_above_hull_meV_per_atom": 0, "magnetic_order": "none"}, "notes_on_the_results": {"notes": ["As cut, the slab has an electric field inside, from a polar cut or from charge that passes between its sides, and it wasn't relaxed. Another termination of this face needn't have one. Such a field tilts a slab's levels, and makes its energy depend on its thickness. So its figures are unreliable, and none is given as a value."], "on_the_method": {"known_error": "None applies, since it gives no value."}}, "run_times": {"this_property": ["The learned potential PET-OMat, first guess at the structure, which DFT may not use (22 atoms): 9 s on 4 vCPUs (AMD EPYC).", "The learned potential PET-OMat, screening and relaxations of candidate slabs, 6 runs: from 2.2 min (at most 128 atoms, 1 face) to 17 min (at most 128 atoms, 13 faces) on 16 vCPUs, summing to 48 min.", "r²SCAN relaxation in a fixed cell, 7 runs (cell with vacuum): from 40 s (44 atoms, 9 k-points, 7 steps) to 8.6 min (132 atoms, 15 k-points, 9 steps) on 16 vCPUs, summing to 19 min.", "r²SCAN single point, 26 runs: from 14 s (44 atoms, 24 k-points) to 12 min (132 atoms, 48 k-points, cell with vacuum) on 16 vCPUs, summing to 85 min.", "r²SCAN single point, 6 runs: from 20 s (22 atoms, 45 k-points) to 1.9 min (44 atoms, 24 k-points) on 4 vCPUs, summing to 5.7 min.", "r²SCAN single point with band energies, 3 runs (cell with vacuum): from 65 s (66 atoms, 9 k-points, bands at 20 k-points) to 10 min (132 atoms, 40 k-points, bands at 17 k-points) on 16 vCPUs (AMD EPYC), summing to 14 min.", "r²SCAN single point with band energies, 2 runs (22 atoms, bands at 1 k-point): 29 s (36 k-points) and 30 s (45 k-points) on 4 vCPUs (Intel Xeon).", "HSE06 single point with band energies (22 atoms, 45 k-points, bands at 4 k-points): 2.6 min on 16 vCPUs (AMD EPYC).", "HSE06 single point, 2 runs (88 atoms, cell with vacuum): 47 min (2 k-points) and 70 min (6 k-points) on 32 vCPUs (AMD EPYC).", "HSE06 single point (44 atoms, 4 k-points, cell with vacuum): 7.4 min on 16 vCPUs (Intel Xeon).", "Together these used 109 vCPU-hours.", "These runs were for 8 cuts of its faces together."]}}